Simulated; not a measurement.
{"formula": "CaGaTaO5", "space_group": "C2/c", "property": "electronic permittivity and Born charges", "method": {"name": "HSE06 perturbation theory, with the ions held, on the structure from r²SCAN", "program": "dft", "known_error": "In our tests of HSE06 on 19 crystals without moments, the electronic permittivity was typically 2% from the measured one, and at worst 35% too low."}, "notes": ["The indices and the reflectance, at normal incidence, hold well below the gap and above the vibrations, and the polarisability is by Clausius and Mossotti's relation. A single permittivity is a mean over directions, and the single index and the reflectance follow from the mean electronic permittivity. The principal indices are listed lowest first, and the birefringence is their spread.", "Tensors have x along a and y in the plane of a and b, and a Born tensor is that of the atom at its site's listed position, with a row for each direction of the field. An element's sites are numbered in the structure's order.", "The structure's stability wasn't tested in HSE06.", "The values leave out spin–orbit coupling.", "The remaining notes are on the crystal's structure and ground state.", "In a wide-gap oxide of Ti, V, Nb, Ta, Mo or W, the gap in r²SCAN is typically 0 to 15% below the measured edge of absorption, by our tests."], "values": {"electronic_permittivity": 3.66, "refractive_index": 1.91, "principal_refractive_indices": [1.899, 1.905, 1.938], "birefringence": 0.039, "reflectance_below_the_gap": 0.098, "electronic_polarisability_Å3_per_formula_unit": 11.6, "electronic_permittivity_tensor": [[3.61, 0, -0.01], [0, 3.63, 0], [-0.01, 0, 3.76]], "born_charges_e": [{"site": "Ca", "mean": 2.47, "tensor": [[2.54, 0, 0.27], [0, 2.64, 0], [0.3, 0, 2.23]]}, {"site": "Ga", "mean": 3.08, "tensor": [[2.89, 0, 0.58], [0, 3.43, 0], [-0.16, 0, 2.92]]}, {"site": "Ta", "mean": 6.75, "tensor": [[6.67, -0.04, -0.8], [0.39, 5.99, -0.03], [0, 0.56, 7.59]]}, {"site": "O1", "mean": -2.87, "tensor": [[-1.88, 0, 1.61], [0, -1.87, 0], [1.65, 0, -4.86]]}, {"site": "O2", "mean": -2.3, "tensor": [[-1.8, 0.11, 0.09], [-0.09, -3.08, -0.74], [0.02, -0.83, -2.01]]}, {"site": "O3", "mean": -2.42, "tensor": [[-3.31, -0.64, -0.92], [-0.83, -2.02, -0.34], [-0.91, -0.35, -1.93]]}]}, "structure": {"cell": {"a": 6.757, "b": 9.067, "c": 7.418, "beta": 114.16}, "sites": [["Ca", "4e", 0, 0.3301, 0.25], ["Ga", "4e", 0, 0.6839, 0.25], ["Ta", "4a", 0, 0, 0], ["O", "4e", 0, 0.0715, 0.25], ["O", "8f", 0.1056, 0.2021, 0.6054], ["O", "8f", 0.1934, 0.4467, 0.9189]], "relaxed_in": "r²SCAN", "starting_structure": "a calculated one from the Alexandria database"}, "ground_state": {"method": "r²SCAN", "program": "dft", "energy_above_hull_meV_per_atom": 6, "magnetic_order": "none"}, "run_times": {"this_property": ["HSE06 single point (16 atoms, 16 k-points): 11 s on 16 vCPUs (AMD EPYC).", "HSE06 DFPT permittivity and Born charges with their ground state (16 atoms, 16 k-points, further k-points of its own for the field's response): 60 s on 16 vCPUs (AMD EPYC).", "Together these used 19 vCPU-minutes."]}}